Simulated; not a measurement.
{"formula": "TaNiAs", "space_group": "Pnma", "property": "Seebeck coefficient against doping and temperature", "of": {"carriers": "electrons"}, "method": {"name": "Boltzmann equation at a constant relaxation time, on HSE06's bands with spin–orbit coupling, as our own script fitted them to its levels and r²SCAN's", "program": "The DFT code and BoltzTraP2 26.3.1", "known_error": "In our tests on five undoped semimetals at 300 K, it had the wrong sign in two, and missed the measured coefficients by 8 to 79 μV/K, while it gave another, Fe₂VAl, a false gap of about 1 eV. In later tests with the DFT code on ScAs and WSi₂, whose bands overlap by over 1 eV, it had the right signs, and missed their small coefficients by up to 7 μV/K. Our only test on a doped crystal whose bands overlap by over 0.1 eV in r²SCAN was Cu₃SbSe₄, which is really a semiconductor, and there it missed measured coefficients by up to 370 μV/K."}, "notes": ["BoltzTraP2 interpolated the bands from 754 k-points that symmetry leaves distinct, and misses further points near the edges by about 11 meV.", "Each mass is that of one parabolic band with as many electrons and the same conductivity or Seebeck coefficient. Those are of the electrons alone, and count the undoped crystal's own among them.", "The values without an axis are for grains of all orientations side by side.", "While one sign of carrier conducts, the coefficient depends on how the relaxation time changes with energy, and not on its length. The second set of values has scattering in proportion to the density of states, which in doped crystals missed measurements by more, nearly always falling short, and sometimes had the wrong sign. Among undoped semimetals it had the measured sign in CoSi, NbP, NbAs, TaAs and ScAs, but on r²SCAN's bands not in Fe₂VAl.", "Doping only moves the Fermi level in the static crystal's bands, which is crude at 10²¹ per cm³. Phonon drag and polarons are left out, and whether the crystal can be so doped or so heated isn't calculated."], "caution": "Some of these results are doubtful; see the notes after them.", "values": {"net_doping_per_cm3": [1e+18, 1e+19, 1e+20, 1e+21], "seebeck_coefficient_microvolt_per_K": {"300 K": [33, 27, -31, -40], "600 K": [26, 22, -19, -75], "900 K": [15, 12, -10, -90]}, "seebeck_coefficient_with_scattering_by_density_of_states_microvolt_per_K": {"300 K": [-51, -52, -38, 14], "600 K": [-41, -41, -34, 20], "900 K": [-28, -28, -25, 12]}, "seebeck_coefficient_by_axis_microvolt_per_K": {"a": {"300 K": [12, 7, -35, -34], "600 K": [8, 5, -26, -67], "900 K": [5, 3, -16, -83]}, "b": {"300 K": [10, 5, -40, -37], "600 K": [-3, -7, -42, -68], "900 K": [-14, -16, -36, -86]}, "c": {"300 K": [100, 94, -4, -52], "600 K": [87, 83, 26, -95], "900 K": [59, 56, 28, -105]}}, "conductivity_over_relaxation_time_1e18_per_ohm_m_s": {"300 K": [22, 21, 23, 100], "600 K": [34, 34, 34, 93], "900 K": [50, 50, 50, 87]}, "conductivity_over_relaxation_time_by_axis_1e18_per_ohm_m_s": {"a": {"300 K": [28, 28, 31, 110], "600 K": [41, 41, 43, 100], "900 K": [58, 58, 59, 97]}, "b": {"300 K": [21, 21, 24, 110], "600 K": [33, 33, 35, 100], "900 K": [49, 49, 50, 92]}, "c": {"300 K": [16, 15, 12, 80], "600 K": [27, 27, 25, 75], "900 K": [44, 44, 42, 72]}}, "undoped_seebeck_coefficient_microvolt_per_K": {"300 K": 33, "600 K": 26, "900 K": 15}, "undoped_seebeck_coefficient_with_scattering_by_density_of_states_microvolt_per_K": {"300 K": -51, "600 K": -41, "900 K": -28}, "undoped_seebeck_coefficient_by_axis_microvolt_per_K": {"a": {"300 K": 12, "600 K": 9, "900 K": 5}, "b": {"300 K": 10, "600 K": -3, "900 K": -14}, "c": {"300 K": 101, "600 K": 88, "900 K": 59}}, "undoped_conductivity_over_relaxation_time_1e18_per_ohm_m_s": {"300 K": 22, "600 K": 34, "900 K": 50}, "undoped_conductivity_over_relaxation_time_by_axis_1e18_per_ohm_m_s": {"a": {"300 K": 28, "600 K": 41, "900 K": 58}, "b": {"300 K": 21, "600 K": 33, "900 K": 49}, "c": {"300 K": 16, "600 K": 27, "900 K": 44}}, "undoped_carriers_of_each_sign_per_cm3": {"300 K": 6.5e+19, "600 K": 1.3e+20, "900 K": 2.4e+20}, "fermi_level_above_the_conduction_band_bottom_eV": {"300 K": [0.11, 0.12, 0.16, 0.39], "600 K": [0.14, 0.14, 0.17, 0.37], "900 K": [0.16, 0.16, 0.18, 0.33]}, "conductivity_mass_in_electron_masses": {"300 K": [0.14, 0.14, 0.16, 0.28], "600 K": [0.18, 0.18, 0.19, 0.3], "900 K": [0.24, 0.24, 0.25, 0.34]}, "seebeck_mass_in_electron_masses": {"300 K": [0.49, 0.49, 0.54, 1.3], "600 K": [0.66, 0.66, 0.71, 1.3], "900 K": [0.91, 0.91, 0.95, 1.3]}, "highest_power_factor_over_relaxation_time_1e10_W_per_m_K2_s": {"300 K": 16, "600 K": 52, "900 K": 71}, "doping_at_that_power_factor_per_cm3": {"300 K": 1e+21, "600 K": 1e+21, "900 K": 1e+21}, "seebeck_coefficient_at_that_power_factor_microvolt_per_K": {"300 K": -40, "600 K": -75, "900 K": -90}, "overlap_of_these_bands_eV": 0.17}, "structure": {"cell": {"a": 6.301, "b": 3.664, "c": 7.289}, "sites": [["Ta", "4c", 0.0151, 0.25, 0.161], ["Ni", "4c", 0.1654, 0.25, 0.5788], ["As", "4c", 0.2937, 0.25, 0.8815]], "relaxed_in": "r²SCAN", "starting_structure": "a calculated one from the Materials Project"}, "ground_state": {"method": "r²SCAN", "program": "dft", "energy_above_hull_meV_per_atom": 36, "magnetic_order": "none"}, "notes_on_the_results": {"notes": ["The bands are r²SCAN's, corrected by a fit to HSE06's own levels at 66 k-points. Near the edges the fit misses a point that is left out of it by about 20 meV, on average.", "The bands have an overlap of 0.17 eV, against an overlap of 0.25 eV in r²SCAN with spin–orbit coupling. A narrow gap or an overlap can change much with the method, and these results with it.", "Within 0.3 eV of their bottom, the conduction bands have minima at a point near k = (0.5, 0.17, 0.48) (2 valleys, shared by 2 bands, 0.01 eV higher), at a point near k = (0, 0.21, 0) (2 valleys, 0.20 eV higher), at a point near k = (0.03, 0.06, 0) (2 valleys, 0.26 eV higher) and at a point near k = (0.4, 0, 0.19) (4 valleys, 0.28 eV higher). Here k is in the reciprocal axes of the conventional cell. Near the valence band's top the fit misses one of HSE06's own levels by 49 meV. Valleys with a barrier of under 15 meV between them count as one.", "If the real crystal has a gap, even HSE06 may leave it too narrow or closed, since the structure was relaxed without one, which can move the bonds that set it.", "The undoped crystal's own electrons and holes change the coefficient by 10 μV/K or more up to 10²⁰ per cm³ at 300 K, up to 10²⁰ at 600 K and up to 10²¹ at 900 K, and the second set's often at heavier doping and lower temperature too. Those values, of which some even have their sign reversed, hang on the overlap, and on giving electrons and holes the same relaxation time.", "The undoped values hang on the overlap, and the coefficient above all on the assumption that electrons and holes have the same relaxation time. At 300, 600 and 900 K the two sets disagree even in its sign, so the bands alone don't settle it.", "The highest power factor is sought among the dopings of 10¹⁷ to 10²¹ per cm³ that give the coefficient the carriers' own sign, and leave the Fermi level within 0.5 eV of the overlap. At 300, 600 and 900 K it is still rising at one of those limits. At 300, 600 and 900 K its coefficient is under 100 μV/K in size, so the carriers' own conduction of heat would leave a poor thermoelectric."]}, "run_times": {"this_property": ["r²SCAN+SOC single point with band energies, 17 runs (12 atoms, 320 k-points): from 34 s (bands at 12 k-points) to 58 s (bands at 65 k-points) on 16 vCPUs (AMD EPYC), summing to 13 min.", "Gaussian-process model of a hybrid's correction to the bands, 5 runs: 2 to 3 s each on 4 vCPUs (AMD EPYC), summing to 12 s.", "HSE06+SOC single point with band energies, 9 runs (12 atoms, 45 k-points, bands at 6 k-points, light settings): 1.7 to 2.8 min each on 32 vCPUs (AMD EPYC), summing to 17 min.", "BoltzTraP2, band interpolation and Boltzmann transport (12 atoms, 9 bands, 754 irreducible k-points): 61 s on 4 vCPUs (AMD EPYC).", "BoltzTraP2, band interpolation and search for valleys (12 atoms, 9 bands, 754 irreducible k-points): 52 s on 4 vCPUs (AMD EPYC).", "Together these used 13 vCPU-hours."]}}